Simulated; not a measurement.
{"formula": "La", "space_group": "Im-3m", "property": "plasma frequency and Fermi velocity", "method": {"name": "r²SCAN", "program": "The DFT code and BoltzTraP2 26.3.1", "known_error": "In our tests on 28 metals, its plasma frequencies missed the measured ones by 13% in the median and were mostly too high, most of all in the magnets Fe and FeSn, at 1.7 and 2.6 times the measured."}, "notes": ["BoltzTraP2 interpolated the bands from 455 irreducible k-points. The sums over the Fermi surface are at 300 K, without spin–orbit coupling. The plasma frequency is Drude's, unscreened. All electrons are taken to have one mean free path λ, which isn't calculated. Correlations that make electrons heavier are left out.", "These are the figures of the magnetic order that is given, and can change much with that order."], "caution": "The crystal's structure or ground state is in some doubt; see the notes after the results.", "values": {"plasma_frequency_eV": 4.9, "rms_fermi_velocity_1e5_m_per_s": 5.02, "resistivity_times_mean_free_path_1e-16_ohm_m2": 10.8, "spin_polarisation_of_current_percent": 14}, "structure": {"cell": {"a": 4.246}, "sites": [["La", "2a", 0, 0, 0]], "relaxed_in": "r²SCAN", "starting_structure": "a calculated one from the Materials Project"}, "ground_state": {"method": "r²SCAN", "program": "dft", "energy_above_hull_meV_per_atom": 102, "magnetic_order": "ferromagnetic"}, "notes_on_the_results": {"notes": ["The mean plasma frequency is 3.69 eV for the majority spin and 3.22 eV for the minority spin, which add in squares. In these sums the two spins have 0.95 and 0.44 states per eV and atom, with root-mean-square velocities of 4.58 and 5.87 × 10⁵ m/s. With one relaxation time, the current's spin polarisation is 14%, in favour of the majority spin.", "The remaining notes are on the crystal's structure and ground state.", "Another structure of this formula, a measured one (COD 9008525) in space group P6_3/mmc, lies 102 meV per atom below the crystal.", "DFT often gives a metal weak moments that the real one lacks, so this one's may not be real."]}, "run_times": {"this_property": ["r²SCAN single point with band energies, 5 runs (1 atom, 18×18×18 k-mesh, spin-polarised): from 10 s (bands at 84 k-points) to 12 s (bands at 320 k-points) on 4 vCPUs (AMD EPYC), summing to 55 s.", "BoltzTraP2, band interpolation and Boltzmann transport, 3 runs (1 atom, 6 bands): from 10 s (84 irreducible k-points) to 17 s (455 irreducible k-points) on 4 vCPUs (AMD EPYC), summing to 37 s.", "Together these used 6.1 vCPU-minutes."]}}